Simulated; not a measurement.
{"formula": "Ru2O5", "space_group": "C2/c", "property": "relaxed structure and formation energy", "method": {"name": "r²SCAN", "program": "dft", "known_error": "On oxides and halides in our tests, it missed measured formation enthalpies by 0.07 eV per atom and volumes by 1% on average. Its competing phases and elements may have used any of our builds. Put on one zero, their energies agreed within 0.13 meV per atom in nine of ten, but about one magnetic run in fifty ended in another state."}, "notes": ["A learned potential took the relaxation's first steps, and DFT finished it. No distortion of lower symmetry was looked for, except any that an order of spins or orbitals brings, so the crystal may be unstable against one.", "The hull is built from a list of measured and predicted phases of these elements, in the same method. Most of those were relaxed by a learned potential and then loosely by DFT, which in a few left the potential's cell as it was.", "In our tests the cohesive energies of 22 transition metals missed by 0.4 eV per atom on average, and a compound carries its elements' errors in proportion.", "A label such as O1 counts that element's sites, in the structure's order.", "The formation energy is relative to hcp Ru and O₂ molecules.", "Our list of phases has no other structure of this formula, so none was compared.", "Without a U, r²SCAN can turn an insulating oxide or halide with moments into a metal.", "The calculation leaves out spin–orbit coupling, which is strong on Ru, and can change or remove the moments, and with them the order and any gap.", "r²SCAN can give a metal moments that are too large, or that the real one lacks, and can choose the wrong order."], "caution": "Some of these results are doubtful; see the notes after them.", "values": {"formation_energy_eV_per_atom": -1.031, "energy_above_hull_meV_per_atom": 0, "cohesive_energy_eV_per_atom": 4.86, "band_gap_eV": 0.0, "states_at_fermi_level_per_eV_per_atom": 0.05, "unenhanced_sommerfeld_coefficient_mJ_per_K2_per_mol_of_atoms": 0.13, "density_g_per_cm3": 6.33, "volume_Å3_per_atom": 10.57, "magnetic_order": "antiferromagnetic", "kind_of_order_is_decided_in_this_method": true, "net_moment_μB_per_formula_unit": 0.0, "dimensions_of_bonding": 3, "is_polar": false, "nearest_neighbours_Å": {"Ru–O": 1.84}, "neighbours": {"Ru": "6 O at 1.84 to 2.04 Å [RuO₆ octahedron, uneven bonds, angles 79 to 94°]", "O1": "2 Ru at 1.87 Å (130° apart)", "O2": "2 Ru at 1.84 and 1.87 Å (141° apart)", "O3": "3 Ru (1 at 1.98, 1 at 2.01 and 1 at 2.04 Å)"}, "shortest_distances_of_other_pairs_Å": {"Ru–Ru": 3.13}, "lowest_mixture_of_other_formulas": [{"formula": "RuO2", "space_group": "P4_2/mnm", "share_of_atoms": 0.857, "formation_energy_eV_per_atom": -1.193, "structure_is_from": "the Materials Project"}, {"formula": "O2", "space_group": "C2/m", "share_of_atoms": 0.143, "formation_energy_eV_per_atom": -0.028, "structure_is_from": "the Materials Project"}], "energy_above_that_mixture_meV_per_atom": -4}, "structure": {"cell": {"a": 12.233, "b": 4.71, "c": 5.26, "beta": 102.38}, "sites": [["Ru", "8f", 0.1407, 0.2443, 0.2817], ["O", "4e", 0, 0.413, 0.25], ["O", "8f", 0.1019, 0.0674, 0.9633], ["O", "8f", 0.201, 0.4179, 0.6335]], "relaxed_in": "r²SCAN", "before_relaxation": {"source": "a calculated one from the Alexandria database", "space_group": "C2/c", "cell": {"a": 12.336, "b": 4.75, "c": 5.335, "beta": 101.87}, "sites": [["Ru", "8f", 0.1409, 0.2436, 0.281], ["O", "4e", 0, 0.4161, 0.25], ["O", "8f", 0.1, 0.0629, 0.9668], ["O", "8f", 0.2016, 0.4203, 0.6293]]}}, "notes_on_the_results": {"notes": ["The states at the Fermi level are averaged over about 0.1 eV. Its bands overlap so little that this average may be what gives it most of them, so they and the Sommerfeld coefficient are only rough.", "Through its 6 O, Ru shares an edge with 1 Ru, and corners with 7 Ru (Ru–O–Ru 126 to 141°).", "The relaxed crystal is itself among the listed phases, one from Alexandria.", "Any gap is under 0.05 eV, as the valence and conduction bands touch or nearly do. They are at most 0.02 eV apart."]}, "run_times": {"relaxation_and_ground_state": ["The learned potential PET-MAD, first guess at the structure, which DFT may not use (14 atoms): 16 s on 4 vCPUs (Intel Xeon).", "r²SCAN single point, 10 runs: from 7 s (14 atoms, 192 k-points, light settings) to 45 s (14 atoms, 192 k-points, spin-polarised, light settings) on 4 vCPUs, summing to 4.3 min.", "r²SCAN single point, 4 runs (spin-polarised): from 8 s (28 atoms, 96 k-points, light settings) to 72 s (28 atoms, 336 k-points) on 16 vCPUs (AMD EPYC), summing to 2.0 min.", "r²SCAN relaxation (14 atoms, 288 k-points, 6 steps): 17 s on 4 vCPUs (Intel Xeon 6975P-C).", "r²SCAN relaxation, 3 runs (7 steps): from 12 s (14 atoms, 288 k-points) to 33 s (14 atoms, 288 k-points, spin-polarised) on 16 vCPUs, summing to 75 s.", "r²SCAN single point (14 atoms, 192 k-points, spin-polarised, light settings): 68 s on 16 vCPUs (Intel Xeon).", "r²SCAN single point with band energies (14 atoms, 672 k-points, bands at 775 k-points, spin-polarised): 2.0 min on 16 vCPUs (Intel Xeon).", "r²SCAN single point with band energies (14 atoms, 672 k-points, bands at 98 k-points, spin-polarised): 4 s on one H100 GPU.", "Together these used 2.0 vCPU-hours and 4 s of an H100."]}}